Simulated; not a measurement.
{"material": "amorphous SiO₂/largely crystalline HfO₂ with an oxide layer of 75% Y and 25% Rb", "family": "dipole layers between amorphous silica and largely crystalline hafnia", "design": {"dopant": "Y", "codopant": "Rb", "share": 25}, "added_cations_1e14_per_cm2": {"Rb": 1.81, "Y": 5.44}, "method": "Learned potentials made this structure. NEP89 quenched the two films, and PET-MAD relaxed them, and then, with every mass set to 25 u, melted the middle of the stack at 5000 K, held it at 3200 K for 4.5 ps, cooled it to 1400 K in 9 ps and then to 100 K, and relaxed it. r²SCAN at 500 eV (PAW, Γ point, dipole correction) then relaxed it for up to 12 steps, towards 0.12 eV/Å. Atoms tagged 0 stayed where the potentials put them, and those tagged 2 moved as one body. The undoped stacks' and crystalline oxides' values were calculated beforehand in the DFT code, with the same PAW files. A threshold shift is the vacuum step of a blank, which is the same stack with a layer of HfO₂, less this stack's.", "check_against_measurements": "This method missed its check: for six elements, differences between mean shifts were 0.32 V off, where 0.25 was allowed and predicting no change gives 0.44. That supports a large change's direction, and not its size. The other quantities are unchecked. No measured shift was compared for Rb. Measured with Y alone, in other stacks: −0.14 V for 0.1 nm of its oxide, and −0.22 V for 0.7 nm (Zheng et al., IEEE Transactions on Electron Devices, 2022).", "limits": "There is no silicon channel, gate metal or fixed charge, and the layer was put at the interface by hand. The potentials have no explicit long-range electrostatics. PET-MAD's energies favour large dipoles more than r²SCAN's do, so it probably exaggerates differences between layers. The slab's free faces can set its gap. The melt's height is fixed by an assumed volume for each oxide, which the added thickness mostly repeats.", "note": "This is one small glass. Its step scatters from glass to glass by 0.6 to 1.2 V, depending on the layer, so only the mean of many is a prediction. A state's shares are as the DFT code divides it among the atoms, and another division would give other shares.", "zero_of_the_shifts": "The blank only adds HfO₂ to HfO₂, which should shift nothing, yet its vacuum step lies 0.26 ± 0.05 V from that of the stack with no layer, for an unknown cause. So the zero of these shifts is unsure by about that much, and those from the blank were mostly more negative than the measured ones.", "threshold_shift_of_all_cells_V": {"mean": -1.014, "standard_error": 0.09, "cells": 125, "mean_from_the_stack_with_no_layer": -0.749}, "r2SCAN": {"vacuum_step_hafnia_less_silica_eV": 0.616, "slab_gap_eV": 3.657, "highest_filled_state_shares": {"O": 0.95, "Si": 0.0, "Hf": 0.05, "Y": 0.0, "Rb": 0.0}, "lowest_empty_state_shares": {"O": 0.65, "Si": 0.28, "Hf": 0.04, "Y": 0.01, "Rb": 0.02}, "threshold_shift_V": -2.438, "largest_force_left_eV_per_angstrom": 0.098, "dopants": {"Rb": {"effective_coordination_number": 5.86, "oxygen_bond_angstrom": 2.875, "share_of_its_oxygens_on_Si": 0.85, "share_of_its_oxygens_on_Hf": 0.46}, "Y": {"effective_coordination_number": 5.37, "oxygen_bond_angstrom": 2.267, "share_of_its_oxygens_on_Si": 0.25, "share_of_its_oxygens_on_Hf": 0.75}}, "Si_O_Si_bridges": 44, "oxygens_on_one_Si": 8, "O_O_bonds": 0}, "structure_from_the_learned_potentials": {"cell_angstrom": [10.5, 10.5, 29.0], "elements": "O O Si O O O O O O Si Si Si Si O O Si O Si O O O Si Si O O Si O O Si O O O O Si O Si Si O O Si O O O O O O O O Si O O O Si O O O O Si Si Si Si O Si Si O O O O O Si O O Hf O O Hf O Hf Hf O O O Hf Hf O O Hf O Hf O Hf O O O Hf O Hf O O O O O Hf O O O O O O O O O O O O O O O O Hf O O Hf Hf O O O Hf O O Hf Hf O O O Hf O O Hf Hf O Hf Hf Hf O O Y O O O O O Y Y Y Y O Rb O Y O Rb", "tags": "110010010100100011101110111010101001111001101001011001010110000100111010212121212121211122222212111112212222111211112111111211222211222212212122111111111111111111", "positions_angstrom": [[2.269, 3.216, 12.608], [4.544, 8.438, 9.805], [0.344, 5.976, 6.072], [9.718, 9.804, 5.26], [5.293, 1.669, 9.887], [4.152, 6.838, 7.758], [7.251, 0.693, 5.144], [8.613, 3.989, 10.987], [0.529, 8.757, 7.379], [6.316, 6.506, 12.93], [0.458, 9.596, 8.751], [3.5, 6.407, 6.331], [6.242, 3.77, 14.342], [6.832, 5.11, 6.622], [0.654, 3.058, 7.803], [5.507, 4.121, 6.49], [7.315, 1.621, 11.495], [10.026, 9.089, 11.531], [7.923, 5.582, 9.038], [6.113, 8.684, 7.764], [1.148, 2.758, 10.27], [5.01, 3.226, 9.563], [7.43, 4.972, 10.478], [4.323, 5.068, 5.874], [0.761, 10.217, 11.787], [2.162, 10.104, 11.018], [1.891, 4.848, 15.518], [5.189, 3.599, 7.998], [0.298, 2.078, 9.089], [5.562, 2.706, 5.618], [5.537, 5.175, 13.676], [8.28, 10.356, 7.348], [7.047, 10.294, 9.597], [6.818, 10.139, 8.031], [4.544, 0.043, 5.228], [2.515, 2.63, 11.149], [9.018, 2.888, 14.094], [5.11, 7.491, 12.321], [9.863, 9.096, 9.842], [5.759, 1.071, 5.781], [3.595, 9.379, 7.378], [5.509, 2.33, 14.196], [6.074, 4.137, 10.34], [9.48, 6.137, 7.001], [3.566, 3.508, 10.241], [8.721, 3.647, 7.352], [3.735, 7.748, 5.369], [1.89, 9.382, 9.59], [0.486, 8.895, 5.744], [9.37, 1.858, 9.852], [7.151, 6.096, 11.576], [1.92, 6.02, 6.549], [4.563, 8.34, 8.182], [7.238, 7.284, 13.927], [1.916, 9.595, 5.3], [7.727, 3.79, 13.673], [0.292, 7.362, 5.175], [4.685, 8.722, 11.388], [6.287, 0.689, 10.689], [8.717, 0.44, 5.876], [3.476, 9.358, 5.75], [0.119, 4.393, 5.593], [10.071, 3.192, 6.587], [8.732, 2.38, 11.266], [9.642, 1.796, 5.874], [0.574, 0.648, 8.375], [5.53, 10.099, 11.643], [2.891, 1.041, 11.027], [6.317, 4.077, 15.929], [8.234, 5.179, 7.489], [8.762, 9.482, 12.394], [5.866, 0.78, 7.378], [6.629, 5.95, 22.329], [6.627, 3.636, 18.857], [4.88, 7.063, 22.038], [4.802, 0.771, 19.062], [6.628, 4.577, 23.801], [4.822, 4.476, 19.62], [1.382, 3.286, 23.429], [5.779, 1.433, 17.239], [3.131, 4.577, 23.8], [6.598, 0.795, 20.136], [8.38, 8.536, 23.425], [1.825, 2.958, 14.624], [1.383, 9.791, 21.842], [8.719, 9.102, 16.015], [7.397, 2.769, 17.182], [0.128, 9.546, 18.07], [3.129, 5.95, 22.326], [3.129, 9.827, 23.801], [10.13, 0.703, 22.325], [10.13, 4.579, 23.802], [3.13, 2.136, 23.856], [6.63, 7.386, 23.854], [1.386, 9.785, 19.748], [1.381, 4.541, 21.845], [9.396, 7.871, 17.38], [1.231, 4.274, 18.389], [3.933, 2.68, 19.405], [3.521, 3.11, 15.866], [9.507, 2.18, 12.676], [8.378, 4.541, 21.846], [8.38, 3.286, 23.429], [0.539, 6.614, 17.694], [10.13, 2.138, 23.853], [3.129, 7.386, 23.852], [4.88, 1.814, 22.038], [10.13, 7.389, 23.853], [5.108, 6.993, 17.399], [0.557, 9.465, 14.916], [5.176, 9.3, 18.706], [8.378, 9.791, 21.841], [8.546, 1.218, 17.936], [2.659, 1.07, 14.454], [7.951, 6.573, 18.005], [3.022, 0.325, 20.092], [8.379, 7.065, 22.037], [3.283, 5.716, 20.225], [6.379, 6.024, 20.103], [0.111, 4.941, 16.505], [8.033, 8.848, 18.861], [4.335, 9.775, 15.459], [2.643, 2.966, 17.733], [6.63, 0.7, 22.328], [3.846, 4.675, 17.868], [8.555, 1.898, 15.3], [10.129, 9.829, 23.795], [1.381, 8.536, 23.425], [4.88, 9.788, 21.844], [1.381, 1.818, 22.038], [8.397, 0.126, 19.555], [1.446, 6.053, 19.413], [4.881, 4.539, 21.843], [6.631, 2.136, 23.854], [6.63, 9.827, 23.8], [4.88, 8.534, 23.427], [9.637, 6.501, 15.71], [8.38, 1.817, 22.037], [3.13, 0.7, 22.329], [6.373, 7.588, 18.777], [1.38, 7.066, 22.036], [4.38, 1.242, 15.636], [10.129, 5.951, 22.329], [4.881, 3.285, 23.427], [1.038, 2.284, 16.469], [3.152, 9.104, 11.908], [8.37, 4.948, 19.424], [9.013, 4.02, 17.467], [10.248, 0.495, 20.242], [3.287, 0.869, 17.499], [3.054, 7.457, 15.504], [2.18, 8.06, 19.173], [4.074, 5.561, 15.89], [2.504, 9.246, 14.233], [3.615, 8.599, 17.264], [9.363, 7.973, 14.108], [0.087, 7.696, 12.14], [6.898, 10.229, 14.144], [10.149, 6.017, 20.224], [10.126, 0.412, 16.333], [10.304, 3.74, 14.576], [0.676, 5.761, 10.324]]}, "structure_after_r2SCAN": {"cell_angstrom": [10.5, 10.5, 29.0], "elements": "O O Si O O O O O O Si Si Si Si O O Si O Si O O O Si Si O O Si O O Si O O O O Si O Si Si O O Si O O O O O O O O Si O O O Si O O O O Si Si Si Si O Si Si O O O O O Si O O Hf O O Hf O Hf Hf O O O Hf Hf O O Hf O Hf O Hf O O O Hf O Hf O O O O O Hf O O O O O O O O O O O O O O O O Hf O O Hf Hf O O O Hf O O Hf Hf O O O Hf O O Hf Hf O Hf Hf Hf O O Y O O O O O Y Y Y Y O Rb O Y O Rb", "tags": "110010010100100011101110111010101001111001101001011001010110000100111010212121212121211122222212111112212222111211112111111211222211222212212122111111111111111111", "positions_angstrom": [[2.34, 3.345, 12.49], [4.542, 8.495, 9.795], [0.344, 5.976, 6.072], [9.718, 9.804, 5.26], [5.364, 1.76, 9.892], [4.152, 6.838, 7.758], [7.251, 0.693, 5.144], [8.586, 4.056, 10.888], [0.529, 8.757, 7.379], [6.405, 6.696, 12.855], [0.458, 9.596, 8.751], [3.5, 6.407, 6.331], [6.377, 4.011, 14.243], [6.832, 5.11, 6.622], [0.654, 3.058, 7.803], [5.507, 4.121, 6.49], [7.356, 1.683, 11.5], [10.03, 9.262, 11.487], [7.869, 5.649, 8.99], [6.113, 8.684, 7.764], [1.139, 2.733, 10.266], [5.03, 3.3, 9.566], [7.412, 5.074, 10.44], [4.323, 5.068, 5.874], [0.759, 10.409, 11.657], [2.176, 10.178, 10.952], [2.039, 5.184, 15.293], [5.189, 3.599, 7.998], [0.296, 2.08, 9.073], [5.562, 2.706, 5.618], [5.625, 5.382, 13.584], [8.28, 10.356, 7.348], [7.052, 10.327, 9.593], [6.818, 10.139, 8.031], [4.544, 0.043, 5.228], [2.546, 2.666, 11.069], [9.15, 3.168, 13.965], [5.143, 7.602, 12.271], [9.846, 9.14, 9.823], [5.759, 1.071, 5.781], [3.595, 9.379, 7.378], [5.648, 2.58, 14.092], [6.021, 4.281, 10.36], [9.48, 6.137, 7.001], [3.546, 3.552, 10.136], [8.721, 3.647, 7.352], [3.735, 7.748, 5.369], [1.903, 9.394, 9.564], [0.486, 8.895, 5.744], [9.35, 1.896, 9.801], [7.231, 6.247, 11.511], [1.92, 6.02, 6.549], [4.563, 8.34, 8.182], [7.307, 7.506, 13.841], [1.916, 9.595, 5.3], [7.852, 4.061, 13.543], [0.292, 7.362, 5.175], [4.687, 8.829, 11.364], [6.332, 0.755, 10.684], [8.717, 0.44, 5.876], [3.476, 9.358, 5.75], [0.119, 4.393, 5.593], [10.071, 3.192, 6.587], [8.746, 2.463, 11.207], [9.642, 1.796, 5.874], [0.574, 0.648, 8.375], [5.535, 10.195, 11.634], [2.961, 1.089, 10.961], [6.494, 4.355, 15.812], [8.234, 5.179, 7.489], [8.761, 9.712, 12.303], [5.866, 0.78, 7.378], [6.818, 6.4, 22.142], [6.818, 4.01, 18.732], [5.069, 7.514, 21.851], [5.02, 1.127, 18.94], [6.816, 5.027, 23.614], [5.014, 4.877, 19.468], [1.57, 3.736, 23.242], [5.935, 1.776, 17.122], [3.32, 5.027, 23.613], [6.809, 1.196, 19.965], [8.569, 8.987, 23.238], [1.971, 3.238, 14.545], [1.571, 10.242, 21.655], [8.834, 9.425, 15.958], [7.574, 3.106, 17.089], [0.3, 9.903, 17.932], [3.318, 6.4, 22.139], [3.318, 10.277, 23.614], [10.319, 1.154, 22.138], [10.319, 5.03, 23.615], [3.319, 2.586, 23.668], [6.819, 7.836, 23.667], [1.586, 10.205, 19.592], [1.57, 4.991, 21.658], [9.616, 8.212, 17.285], [1.402, 4.632, 18.254], [4.158, 3.071, 19.254], [3.673, 3.443, 15.75], [9.593, 2.371, 12.582], [8.567, 4.992, 21.659], [8.569, 3.736, 23.241], [0.78, 6.959, 17.514], [10.319, 2.588, 23.666], [3.318, 7.836, 23.664], [5.069, 2.265, 21.851], [10.319, 7.839, 23.666], [5.298, 7.328, 17.223], [0.652, 9.79, 14.828], [5.386, 9.661, 18.544], [8.567, 10.241, 21.654], [8.708, 1.539, 17.792], [2.776, 1.352, 14.405], [8.149, 6.912, 17.832], [3.213, 0.748, 19.929], [8.568, 7.516, 21.85], [3.478, 6.134, 20.041], [6.57, 6.424, 19.92], [0.303, 5.265, 16.381], [8.26, 9.166, 18.765], [4.484, 10.08, 15.377], [2.833, 3.33, 17.639], [6.818, 1.151, 22.141], [3.991, 5.051, 17.718], [8.703, 2.21, 15.189], [10.318, 10.28, 23.607], [1.57, 8.986, 23.238], [5.068, 10.238, 21.657], [1.57, 2.268, 21.851], [8.595, 0.458, 19.43], [1.633, 6.429, 19.265], [5.07, 4.989, 21.656], [6.82, 2.586, 23.667], [6.819, 10.277, 23.613], [5.069, 8.984, 23.24], [9.806, 6.816, 15.6], [8.568, 2.267, 21.85], [3.318, 1.151, 22.142], [6.584, 7.943, 18.575], [1.568, 7.516, 21.849], [4.509, 1.541, 15.563], [10.318, 6.402, 22.142], [5.07, 3.735, 23.24], [1.164, 2.68, 16.358], [3.153, 9.201, 11.879], [8.564, 5.316, 19.281], [9.196, 4.356, 17.332], [10.443, 0.92, 20.057], [3.428, 1.233, 17.386], [3.165, 7.782, 15.422], [2.349, 8.459, 19.043], [4.224, 5.901, 15.74], [2.606, 9.548, 14.195], [3.785, 8.908, 17.174], [9.394, 8.295, 14.088], [0.125, 7.943, 12.202], [6.997, 10.506, 14.117], [10.318, 6.47, 20.029], [10.258, 0.755, 16.228], [10.45, 4.041, 14.365], [0.705, 5.501, 11.48]]}, "run_times": ["melt and quench of 2 cells with the learned potential PET-MAD, 64 runs (162 atoms): 2,376 to 4,956 s each on 4 vCPUs (AMD EPYC, Intel Xeon).", "r²SCAN relaxation, 126 runs (162 atoms): 130 to 880 s each on 16 vCPUs (AMD EPYC, Intel Xeon).", "HSE06 single point, 4 runs (162 atoms): 788 to 1,684 s each on 16 vCPUs (Intel Xeon)."]}